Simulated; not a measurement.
{"property": "core-level binding energies and their shifts (XPS)", "surface": "α-cristobalite SiO₂(101) with 4.9 single silanols per nm²", "species": "Al2Cl6 (aluminium trichloride dimer), adsorbed whole. 1 of its Al is bonded to 1 O of the surface. It accepts 2 hydrogen bonds. Within the adsorbate 1 Al–Cl bond opened.", "structure_from": "r²SCAN+rVV10 in our DFT code relaxed it, after a search with a learned potential. It's the lowest structure found in which the adsorbate stays whole, but the search also met a lower product of a reaction. In that functional it lies at -1.37 eV from the clean slab and the free adsorbate.", "series": ["Core levels after adsorption of Al2Cl6 on the metals, nitrides and oxides that meet in selective deposition, changing the surface"], "slab": "The slab was cut from the bulk crystal, with two sheets of tetrahedra. Its lowest layers are held at the bulk's places, and their cut bonds are capped with H. Its top was annealed with the learned potential PET-MAD-S 1.6, and r²SCAN+rVV10 then chose among several forms. Here its cell has 64 O, 32 Si, 16 H, 2 Al and 6 Cl in all, on 1.63 nm², which makes 0.61 of the added species per nm².", "definition": "A binding energy is the energy that takes one electron out of that atom's core shell, with the other electrons relaxed and the nuclei held, as in the main line of an X-ray photoelectron spectrum (XPS). It counts from the clean face's vacuum level, with the substrate's own lines held where they are on the clean face, as spectra are aligned in practice. A measured spectrum counts from the sample's Fermi level, and so lies several eV lower, so it's the distances between the lines here, the substrate's included, that compare with one. A shift is this line less the other, so that a positive one is a higher binding energy. Its initial-state part is the change in the depth of the shell's Kohn–Sham level without a hole, and its final-state part is the rest, which is negative where the hole is better screened. Satellites, multiplets and vibrations are left out.", "method": "Plane-wave PAW DFT in VASP 6.6.1, in r²SCAN, HSE06 and PBEsol, all on that one structure, with a cutoff of 450 eV, real-space projectors, Gaussian smearing of 0.05 eV, the Γ point, and the Coulomb kernel cut off across the vacuum. The PAW files are O, Si_GW, H, Al_GW and Cl_GW. Each energy is the difference of two self-consistent total energies, with and without the hole (ΔSCF). The hole is spherical and has no spin, and the rest of the core is frozen. The runs have no spin. The electron leaves the slab. Our own classical correction turns the thin slab, with a hole in every cell, into a thick solid with one hole. It treats the hole as a charge in a layered dielectric (after Komsa and Pasquarello, Phys. Rev. Lett. 110, 095505, 2013), whose permittivity is the slab's own answer to a field in r²SCAN. With a hole the bands' fillings are held, with few or no empty bands, so VASP's warnings of too few bands and of their order are expected. The energy is minimised until a step gains under 3 meV, or for at most 16 steps (twice, if those still gain over 30), in PBEsol from the ground state's orbitals, and then in each other functional from the last one's. That aims at the state which grows out of the ground state, though where the hole pulls an empty level down, electrons can drift into it. Charges are Bader's, from critic2, and count the hole's own. They're only a rough guide to a shift, since a hole makes its atom's basin swell, and the border between two atoms of one element moves easily. So a species' gain of Bader electrons overstates what the hole draws from the slab, most of all where its atom is bonded to the surface. A bond here is a distance within about 0.4 Å of the sum of two covalent radii.", "scale": "The calculation gives only differences, so each functional is made to match one measured line of each element, which no shift depends on: Al 2p3/2 at 72.7 eV from the Fermi level in aluminium (as given by Preobrajenski et al., 2021), with HSE06 made to match r²SCAN on AlCl3 gas instead; Cl 2p3/2 at 207.39 eV in HCl gas (as given by Beach, 1985); O 1s at 539.9 eV in H2O gas (as given by Ozaki et al., 2016); Si 2p3/2 at 107.1 eV in SiH4 gas (our estimate from the 107.3 eV that Ozaki et al., 2016 give for Si 2p, which we take for the doublet's centre). ", "known_errors": "Our lab check was on OH, water and small molecules on oxides, half of them on TiO₂. r²SCAN missed 14 measured shifts between two lines of one element in one sample by 0.30 eV on average, or 11% of their mean size (HSE06 by 0.31 eV and PBEsol by 0.29 eV), and by 1.1 at most, and had the right sign in 14 of the 14 of 0.2 eV or more. It missed 4 distances between lines of unlike elements by 0.34 eV on average, or 0.16% (HSE06 by 0.26 eV and PBEsol by 0.53 eV), and by 0.5 at most. That met our own marks. It had no case like this one, with such a species on this sort of substrate, so these values' errors may be larger. The scale of Al is set in a metallic crystal, and carries over to other materials less well. On such scales r²SCAN's binding energies of gases were off from measurements by -0.1 to +0.1 eV for Sn, -1.2 to -0.3 eV for Ti, -1.1 to -0.3 eV for Cr, +0.3 to +0.4 eV for Fe and +0.2 to +0.9 eV for Co (at most 0.3%), and no other element was tested. A distance between such a line and another element's has that error too, and shifts between like compounds should be surer. On the molecules by which we chose the PAW files, r²SCAN's shifts differed on average from those of all-electron PySCF, whose whole core relaxes, by 0.15 eV for Al (6%; 6 molecules; 0.09 eV in the final-state part alone), 0.09 eV for Cl (3%; 7 molecules; 0.03 eV in the final-state part alone), 0.03 eV for O (2%; 8 molecules; 0.05 eV in the final-state part alone) and 0.18 eV for Si (7%; 6 molecules; 0.11 eV in the final-state part alone). In tests on a few insulators and semiconductors, a line moved by 0.03 eV on average and 0.16 at most with the holes twice as far apart, at the same coverage (21 holes, in PBEsol); by 0.03 eV on average and 0.10 at most with a thicker slab (9 holes, in PBEsol); by 0.01 eV on average and 0.08 at most with a finer k-mesh (15 holes, in PBEsol); by 0.03 eV on average and 0.13 at most with a cutoff of 600 eV and exact projectors (9 holes, in r²SCAN). Between our thin slabs of one compound, the distance of the substrate's own lines from each other varies by up to about 0.4 eV (0.7 in SrTiO₃). No shift of a surface species from a free molecule was checked against measurements, and such a one also has the error of the face's vacuum level. The lines are for this coverage, and include the field of the species in the other cells. In three PBEsol tests outside metals, a quarter of the coverage moved a line by 0.14 to 0.37 eV, or 14 to 27% of the species' change to the vacuum level. A line also depends on its structure: bonds 0.02 Å shorter moved one molecule's Hf 4f by 0.22 eV.", "doubts_on_the_structure": ["It counts as whole, but has 1 Al–Cl bond stretched by over 18%, and so has gone part of the way to a reaction."], "substrate": {"about": "Its own lines are of a hole on one atom near the clean slab's middle, which is only 4 Å under its outermost atoms, moved by their initial-state shifts to the mean of that element's atoms there.", "binding_energy_eV": {"Si 2p3/2": {"r²SCAN": 108.64, "HSE06": 108.69, "PBEsol": 108.4}, "O 1s": {"r²SCAN": 537.97, "HSE06": 537.95, "PBEsol": 537.94}}, "electronic_permittivity_in_the_slab's_middle_in_r²SCAN": 2.2, "change_of_the_vacuum_level_from_the_clean_face's_in_r²SCAN_eV": 0.61}, "lines": [{"line": "Al 2p3/2", "atom": "Al1", "which_is": "Al in Al2Cl6, bonded to 3 Cl, and to O of the surface", "atoms_like_it_with_itself": 1, "bond_lengths_ang": {"Cl": [2.08, 2.08, 2.25], "surface O": [1.86]}, "height_over_the_clean_face's_outermost_heavy_atom_ang": 1.5, "binding_energy_eV": {"r²SCAN": 81.65, "HSE06": 81.63, "PBEsol": 81.34}, "shifts": [{"from": "free Al2Cl6's Al bonded to 4 Cl", "eV": {"r²SCAN": -0.96, "HSE06": -0.95, "PBEsol": -0.98}, "initial-state_part_in_r²SCAN_eV": -0.46, "final-state_part_in_r²SCAN_eV": -0.5}], "in_r²SCAN": {"bader_charge_without_and_with_the_hole_e": [2.41, 2.63], "species'_gain_of_bader_electrons_with_the_hole": 0.13, "correction_for_the_hole's_images_already_included_eV": 2.23}}, {"line": "Cl 2p3/2", "atom": "Cl2", "which_is": "Cl in Al2Cl6, bonded to 2 Al", "atoms_like_it_with_itself": 1, "bond_lengths_ang": {"Al": [2.25, 2.31]}, "height_over_the_clean_face's_outermost_heavy_atom_ang": 0.8, "binding_energy_eV": {"r²SCAN": 206.19, "HSE06": 206.17, "PBEsol": 206.09}, "shifts": [{"from": "free Al2Cl6's Cl bonded to 2 Al", "eV": {"r²SCAN": -1.34, "HSE06": -1.35, "PBEsol": -1.36}, "initial-state_part_in_r²SCAN_eV": -0.58, "final-state_part_in_r²SCAN_eV": -0.76}], "in_r²SCAN": {"bader_charge_without_and_with_the_hole_e": [-0.82, -0.06], "species'_gain_of_bader_electrons_with_the_hole": 0.06, "correction_for_the_hole's_images_already_included_eV": 2.22}}, {"line": "Al 2p3/2", "atom": "Al3", "which_is": "Al in Al2Cl6, bonded to 4 Cl", "atoms_like_it_with_itself": 1, "bond_lengths_ang": {"Cl": [2.09, 2.12, 2.14, 2.31]}, "height_over_the_clean_face's_outermost_heavy_atom_ang": 2.5, "binding_energy_eV": {"r²SCAN": 81.22, "HSE06": 81.18, "PBEsol": 80.93}, "shifts": [{"from": "free Al2Cl6's Al bonded to 4 Cl", "eV": {"r²SCAN": -1.39, "HSE06": -1.4, "PBEsol": -1.38}, "initial-state_part_in_r²SCAN_eV": -0.79, "final-state_part_in_r²SCAN_eV": -0.6}], "in_r²SCAN": {"bader_charge_without_and_with_the_hole_e": [2.38, 2.53], "species'_gain_of_bader_electrons_with_the_hole": 0.07, "correction_for_the_hole's_images_already_included_eV": 2.31}}, {"line": "Cl 2p3/2", "atom": "Cl4", "which_is": "Cl in Al2Cl6, bonded to Al", "atoms_like_it_with_itself": 5, "bond_lengths_ang": {"Al": [2.08]}, "height_over_the_clean_face's_outermost_heavy_atom_ang": 2.0, "binding_energy_eV": {"r²SCAN": 205.22, "HSE06": 205.22, "PBEsol": 205.2}, "shifts": [{"from": "free Al2Cl6's Cl bonded to Al", "eV": {"r²SCAN": -0.93, "HSE06": -0.93, "PBEsol": -0.95}, "initial-state_part_in_r²SCAN_eV": -0.37, "final-state_part_in_r²SCAN_eV": -0.56}], "in_r²SCAN": {"bader_charge_without_and_with_the_hole_e": [-0.78, 0.05], "species'_gain_of_bader_electrons_with_the_hole": 0.06, "range_of_the_like_atoms'_initial-state_shifts_from_this_one_eV": [-0.34, 0.21], "correction_for_the_hole's_images_already_included_eV": 2.26}}, {"line": "O 1s", "atom": "O5", "which_is": "surface O bonded to H and Si, and to Al of the species", "atoms_like_it_with_itself": 1, "bond_lengths_ang": {"H": [0.99], "Si": [1.71], "species Al": [1.86]}, "hydrogen_bonds": ["donated to O, 2.08 Å from the H"], "height_over_the_clean_face's_outermost_heavy_atom_ang": 0.0, "binding_energy_eV": {"r²SCAN": 540.4, "HSE06": 540.4, "PBEsol": 540.25}, "shifts": [{"from": "the substrate's own line", "eV": {"r²SCAN": 2.43, "HSE06": 2.45, "PBEsol": 2.31}, "initial-state_part_in_r²SCAN_eV": 2.24, "final-state_part_in_r²SCAN_eV": 0.19}], "in_r²SCAN": {"bader_charge_without_and_with_the_hole_e": [-1.55, -0.94], "correction_for_the_hole's_images_already_included_eV": 2.11}}], "agreement_of_the_functionals": {"shifts_whose_sign_they_agree_on": 5, "shifts_whose_sign_they_disagree_on": 0, "their_mean_span": "0.05 eV, or 3% of the shifts' mean size"}, "clean_face's_top_atoms'_binding_energies_in_r²SCAN_eV": ["O bonded to H and Si, 0.3 Å deep: 538.52", "O bonded to 2 Si, 1.3 Å deep: 538.13", "O bonded to 2 Si, 1.9 Å deep: 538.04", "O bonded to 2 Si, 2.9 Å deep: 537.98"], "structure": {"about": "In Å, with z along the outward normal. The atoms with lines are numbered, and the rest of the species and the slab's nearest atoms follow.", "cell_ang": [[12.857, 0.0, 0.0], [-2.052, 12.692, 0.0], [0.0, 0.0, 23.0]], "atoms": ["Al1 0.00 0.00 0.00", "Cl2 2.12 0.09 -0.73", "Al3 3.59 -0.32 1.01", "Cl4 -0.68 1.90 0.50", "O5 -0.93 -0.44 -1.55", "Cl -0.21 -1.71 1.17", "Cl 5.39 0.52 0.21", "Cl 3.76 -2.43 1.18", "Cl 2.73 0.69 2.62", "H -1.11 -1.40 -1.64", "Si -0.98 0.41 -3.03", "H 2.81 -3.15 -0.66", "H 4.71 2.22 -1.17", "O 0.26 1.41 -2.91", "O -0.88 -0.75 -4.12", "H 7.35 -0.54 -1.20", "O -2.36 1.19 -3.23", "O -0.96 -3.46 -1.97", "O 2.34 -3.39 -1.47", "O 1.33 -1.88 -3.32", "O 4.36 2.74 -1.91", "H -0.20 -3.67 -1.41", "O 3.92 -1.70 -2.84", "O 2.75 1.59 -3.74", "Si 0.20 -1.92 -4.46", "O 8.06 -0.47 -1.85", "Si 2.66 -2.71 -2.89"]}, "run_times": ["the ground state of a slab in VASP, in PBEsol and then r²SCAN and then HSE06, with its answer to a field (120 atoms): 1,752 s on 16 vCPUs (AMD EPYC).", "a core hole of a slab in VASP, in PBEsol and then r²SCAN and then HSE06, 5 runs (120 atoms): 503 to 944 s each on 16 vCPUs (AMD EPYC, Intel Xeon)."]}